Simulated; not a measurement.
{"formula": "GeTe2", "space_group": "I-42d", "property": "Seebeck coefficient against doping and temperature", "of": {"carriers": "electrons"}, "method": {"name": "Boltzmann equation at a constant relaxation time, on r²SCAN's bands with spin–orbit coupling and without rVV10", "program": "The DFT code and BoltzTraP2 26.3.1", "known_error": "In our tests on 18 doped crystals with gaps under 1 eV in r²SCAN, it missed 76 measured coefficients by 24 μV/K in the median, and nine in ten by under 100."}, "notes": ["BoltzTraP2 interpolated the bands from 167 k-points that symmetry leaves distinct, and misses further points near the edges by about 2 meV.", "Each mass is that of one parabolic band with as many electrons and the same conductivity or Seebeck coefficient. Those are of the electrons alone, and count the undoped crystal's own among them.", "The values without an axis are for grains of all orientations side by side.", "While one sign of carrier conducts, the coefficient depends on how the relaxation time changes with energy, and not on its length. The second set of values has scattering in proportion to the density of states, which in doped crystals missed measurements by more, nearly always falling short, and sometimes had the wrong sign.", "The highest power factor is sought among the dopings of 10¹⁷ to 10²¹ per cm³ that give the coefficient the carriers' own sign, and leave the Fermi level within 0.5 eV of the gap.", "Doping only moves the Fermi level in the static crystal's bands, which is crude at 10²¹ per cm³. Phonon drag and polarons are left out, and whether the crystal can be so doped or so heated isn't calculated.", "The remaining notes are on the crystal's structure and ground state.", "With spin–orbit coupling a gap in r²SCAN+rVV10 is usually too narrow, so it needn't be nearer the real one than the gap without."], "caution": "Some of these results are doubtful; see the notes after them.", "values": {"net_doping_per_cm3": [1e+18, 1e+19, 1e+20, 1e+21], "seebeck_coefficient_microvolt_per_K": {"300 K": [-432, -246, -87, -23], "600 K": [-97, -280, -152, -51], "900 K": [-44, -125, -193, -80]}, "seebeck_coefficient_with_scattering_by_density_of_states_microvolt_per_K": {"300 K": [-380, -203, -53, 7], "600 K": [-28, -213, -103, 10], "900 K": [-44, -97, -131, 1]}, "seebeck_coefficient_by_axis_microvolt_per_K": {"a": {"300 K": [-434, -246, -88, -23], "600 K": [-113, -284, -153, -52], "900 K": [-46, -128, -194, -81]}, "c": {"300 K": [-429, -247, -86, -23], "600 K": [-69, -271, -151, -50], "900 K": [-39, -119, -191, -77]}}, "conductivity_over_relaxation_time_1e18_per_ohm_m_s": {"300 K": [0.064, 0.63, 6.1, 41], "600 K": [0.33, 0.68, 5.8, 40], "900 K": [1.4, 1.5, 5.5, 37]}, "conductivity_over_relaxation_time_by_axis_1e18_per_ohm_m_s": {"a": {"300 K": [0.064, 0.63, 6.1, 41], "600 K": [0.32, 0.68, 5.8, 40], "900 K": [1.3, 1.5, 5.5, 38]}, "c": {"300 K": [0.064, 0.63, 6.1, 40], "600 K": [0.35, 0.69, 5.7, 38], "900 K": [1.4, 1.5, 5.4, 36]}}, "undoped_seebeck_coefficient_microvolt_per_K": {"300 K": -26, "600 K": -38, "900 K": -33}, "undoped_seebeck_coefficient_with_scattering_by_density_of_states_microvolt_per_K": {"300 K": 161, "600 K": 17, "900 K": -38}, "undoped_seebeck_coefficient_by_axis_microvolt_per_K": {"a": {"300 K": -103, "600 K": -54, "900 K": -35}, "c": {"300 K": 83, "600 K": -11, "900 K": -29}}, "undoped_conductivity_over_relaxation_time_1e18_per_ohm_m_s": {"300 K": 0.011, "600 K": 0.32, "900 K": 1.4}, "undoped_conductivity_over_relaxation_time_by_axis_1e18_per_ohm_m_s": {"a": {"300 K": 0.0093, "600 K": 0.3, "900 K": 1.3}, "c": {"300 K": 0.013, "600 K": 0.35, "900 K": 1.4}}, "undoped_carriers_of_each_sign_per_cm3": {"300 K": 8.1e+16, "600 K": 2.8e+18, "900 K": 1.4e+19}, "fermi_level_above_the_conduction_band_bottom_eV": {"300 K": [-0.07, 0.0, 0.11, 0.44], "600 K": [-0.13, -0.07, 0.09, 0.42], "900 K": [-0.13, -0.1, 0.05, 0.39]}, "conductivity_mass_in_electron_masses": {"300 K": [0.45, 0.44, 0.46, 0.69], "600 K": [0.47, 0.47, 0.49, 0.71], "900 K": [0.51, 0.51, 0.53, 0.76]}, "seebeck_mass_in_electron_masses": {"300 K": [0.67, 0.66, 0.66, 0.77], "600 K": [0.66, 0.66, 0.67, 0.86], "900 K": [0.69, 0.69, 0.7, 0.92]}, "highest_power_factor_over_relaxation_time_1e10_W_per_m_K2_s": {"300 K": 5.0, "600 K": 14, "900 K": 24}, "doping_at_that_power_factor_per_cm3": {"300 K": 4e+19, "600 K": 1e+20, "900 K": 3e+20}, "seebeck_coefficient_at_that_power_factor_microvolt_per_K": {"300 K": -136, "600 K": -137, "900 K": -128}, "gap_of_these_bands_eV": 0.25}, "structure": {"cell": {"a": 6.147, "c": 10.747}, "sites": [["Ge", "4a", 0, 0, 0], ["Te", "8d", 0.2611, 0.25, 0.125]], "relaxed_in": "r²SCAN+rVV10", "starting_structure": "a calculated one from the Alexandria database"}, "ground_state": {"method": "r²SCAN+rVV10", "program": "dft", "energy_above_hull_meV_per_atom": 25, "magnetic_order": "none"}, "notes_on_the_results": {"notes": ["The undoped crystal's own electrons and holes change the coefficient by 10 μV/K or more up to 10¹⁹ per cm³ at 600 K and up to 10¹⁹ at 900 K, and the second set's often at heavier doping and lower temperature too. Those values hang on the gap, and on giving electrons and holes the same relaxation time. r²SCAN usually makes a gap too narrow. HSE06 gives these bands a gap of 0.61 eV.", "The bands have a gap of 0.25 eV, against a gap of 0.42 eV without spin–orbit coupling.", "Within 0.3 eV of their bottom, the conduction bands have minima at the zone-boundary point k = (0, 0, 1) (one valley, shared by 2 bands). Here k is in the reciprocal axes of the conventional cell. Valleys with a barrier of under 15 meV between them count as one.", "The undoped values hang on the gap, and the coefficient above all on the assumption that electrons and holes have the same relaxation time. At 300 and 600 K the two sets disagree even in its sign, so the bands alone don't settle it. At 300 K they hold only for a perfect crystal, since a real one's defects can outnumber so few carriers.", "The remaining notes are on the crystal's structure and ground state.", "In r²SCAN+rVV10, a gap as narrow as this crystal's is often half the real one, or less."]}, "run_times": {"this_property": ["r²SCAN single point, 2 runs (6 atoms): 12 s (200 k-points) and 13 s (75 k-points) on 4 vCPUs (AMD EPYC).", "r²SCAN single point with band energies, 2 runs (6 atoms, 5×5×5 k-mesh): 10 s (bands at 6 k-points) and 29 s (bands at 70 k-points) on 4 vCPUs (AMD EPYC).", "r²SCAN+SOC single point with band energies, 3 runs (6 atoms, 5×5×5 k-mesh): from 16 s (bands at 27 k-points) to 32 s (bands at 81 k-points) on 16 vCPUs (AMD EPYC), summing to 72 s.", "r²SCAN+SOC single point with band energies (6 atoms, 5×5×5 k-mesh, bands at 3 k-points): 40 s on 4 vCPUs (AMD EPYC).", "BoltzTraP2, band interpolation and Boltzmann transport (6 atoms, 10 bands, 167 irreducible k-points): 12 s on 4 vCPUs (AMD EPYC).", "BoltzTraP2, band interpolation and search for valleys (6 atoms, 10 bands, 167 irreducible k-points): 14 s on 4 vCPUs (AMD EPYC).", "Together these used 28 vCPU-minutes."]}}